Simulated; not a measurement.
{"formula": "Ba2Pd6GaSb", "space_group": "R-3m", "property": "Bader charges", "method": {"name": "r²SCAN, with Bader's analysis of the density", "program": "our DFT code", "known_error": "In our tests on over 100 crystals, our DFT code's and VASP's mean charges of an element differed by 0.01 e in the median, and by about 0.3 e at most, in perchlorates, where our DFT code's match a calculation with all the electrons."}, "notes": ["A Bader charge is not an oxidation state: in a salt it's usually smaller, and in an alloy it also counts how the atoms share the space.", "Our own script averages the atoms' charges, and gives any maximum of the density on a bond between two like atoms of a non-metal or metalloid to those atoms.", "Electrons between the atoms, as in an electride, count as an atom's unless the density has a maximum there.", "The values leave out spin–orbit coupling."], "values": {"mean_charges_e": {"Ba": 1.36, "Pd": -0.55, "Ga": 0.47, "Sb": 0.09}, "mean_basin_volumes_Å3": {"Ba": 28.0, "Pd": 23.3, "Ga": 15.4, "Sb": 23.0}}, "structure": {"cell": {"a": 6.884, "c": 17.133}, "sites": [["Ba", "6c", 0, 0, 0.2796], ["Pd", "18h", 0.1313, 0.8687, 0.1137], ["Ga", "3a", 0, 0, 0], ["Sb", "3b", 0, 0, 0.5]], "relaxed_in": "r²SCAN", "starting_structure": "a calculated one from the Alexandria database"}, "ground_state": {"method": "r²SCAN", "program": "our DFT code", "energy_above_hull_meV_per_atom": 64, "magnetic_order": "none"}, "run_times": {"this_property": ["Our DFT code, r²SCAN single point with Bader charges (10 atoms, 7×7×7 k-mesh): 26 s on 4 vCPUs (AMD EPYC)."]}}